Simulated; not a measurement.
{"formula": "Lu2WO6", "space_group": "P2_12_12_1", "property": "relaxed structure and formation energy", "method": {"name": "r²SCAN", "program": "dft", "known_error": "On oxides and halides in our tests, it missed measured formation enthalpies by 0.07 eV per atom and volumes by 1% on average. Its competing phases and elements may have used one too. Put on one zero, their energies agreed within 0.13 meV per atom in nine of ten, but about one magnetic run in fifty ended in another state."}, "notes": ["A learned potential took the relaxation's first steps, and DFT finished it. No distortion of lower symmetry was looked for, except any that an order of spins or orbitals brings, so the crystal may be unstable against one.", "The values with spin–orbit coupling rest on a further run, with no atom moved. All the others leave it out.", "The hull is built from a list of measured and predicted phases of these elements, in the same method. Most of those were relaxed by a learned potential and then loosely by DFT, which in a few left the potential's cell as it was.", "In our tests the cohesive energies of 22 transition metals missed by 0.4 eV per atom on average, and a compound carries its elements' errors in proportion.", "A label such as Lu1 counts that element's sites, in the structure's order.", "The formation energy is relative to hcp Lu (ferromagnetic in r²SCAN, unlike the real metal; the moments lower that metal by about 25 meV per Lu atom), bcc W and O₂ molecules.", "The relaxed crystal is itself among the listed phases, one from the Materials Project.", "In a wide-gap oxide of Ti, V, Nb, Ta, Mo or W, the gap in r²SCAN is typically 0 to 15% below the measured edge of absorption, by our tests.", "With spin–orbit coupling a gap in r²SCAN is usually too narrow, so it needn't be nearer the real one than the gap without."], "caution": "Some of these results are doubtful; see the notes after them.", "values": {"formation_energy_eV_per_atom": -3.258, "energy_above_hull_meV_per_atom": 25, "cohesive_energy_eV_per_atom": 7.0, "band_gap_eV": 3.83, "gap_is_direct": false, "least_direct_gap_eV": 3.85, "density_g_per_cm3": 9.34, "volume_Å3_per_atom": 12.44, "magnetic_order": "none", "formation_energy_with_spin_orbit_eV_per_atom": -3.248, "band_gap_with_spin_orbit_eV": 3.68, "least_direct_gap_with_spin_orbit_eV": 3.68, "dimensions_of_bonding": 3, "is_polar": false, "nearest_neighbours_Å": {"W–O": 1.84, "Lu–O": 2.18}, "neighbours": {"Lu1 and Lu2": "7 O at 2.18 to 2.55 Å [more O from 3.15 Å]", "W": "6 O at 1.84 to 2.01 Å [WO₆ octahedron, angles 81 to 103°]", "O1, O2, O3 and O4": "1 W at 1.84 to 1.93 Å and 2 Lu at 2.18 to 2.33 Å", "O5 and O6": "1 W at 1.95 to 2.01 Å and 3 Lu at 2.22 to 2.55 Å"}, "shortest_distances_of_other_pairs_Å": {"Lu–W": 3.18, "Lu–Lu": 3.6}, "lowest_mixture_of_other_formulas": [{"formula": "Lu6WO12", "space_group": "R-3", "share_of_atoms": 0.528, "formation_energy_eV_per_atom": -3.596, "structure_is_from": "the Materials Project"}, {"formula": "Lu2W3O12", "space_group": "C2/c", "share_of_atoms": 0.472, "formation_energy_eV_per_atom": -2.831, "structure_is_from": "the Materials Project"}], "energy_above_that_mixture_meV_per_atom": -23}, "measured": ["Measured on Lu2WO6 (P2/c): volume 11.96 Å³/atom (300 K, diffraction)."], "structure": {"cell": {"a": 5.135, "b": 8.94, "c": 9.753}, "sites": [["Lu", "4a", 0.0147, 0.1038, 0.4674], ["Lu", "4a", 0.04, 0.2194, 0.8736], ["W", "4a", 0.0376, 0.4948, 0.3448], ["O", "4a", 0.09, 0.8421, 0.032], ["O", "4a", 0.1778, 0.6381, 0.8182], ["O", "4a", 0.1776, 0.9543, 0.302], ["O", "4a", 0.1975, 0.6412, 0.2345], ["O", "4a", 0.2345, 0.1155, 0.0699], ["O", "4a", 0.2468, 0.5896, 0.4955]], "relaxed_in": "r²SCAN", "before_relaxation": {"source": "a calculated one from the Alexandria database", "space_group": "P2_12_12_1", "cell": {"a": 5.174, "b": 9.011, "c": 9.825}, "sites": [["Lu", "4a", 0.0115, 0.1042, 0.4658], ["Lu", "4a", 0.0429, 0.2185, 0.8718], ["W", "4a", 0.0353, 0.4955, 0.347], ["O", "4a", 0.0993, 0.8404, 0.0326], ["O", "4a", 0.1752, 0.6384, 0.8186], ["O", "4a", 0.1776, 0.955, 0.3051], ["O", "4a", 0.1968, 0.6437, 0.235], ["O", "4a", 0.2388, 0.1187, 0.0697], ["O", "4a", 0.2441, 0.5879, 0.4979]]}}, "notes_on_the_results": {"notes": ["Through its 7 O, Lu1 shares edges with 2 Lu and 3 W, and corners with 5 Lu and 1 W. Through its 7 O, Lu2 shares edges with 4 Lu and 2 W, and corners with 3 Lu and 3 W. Through its 6 O, W shares edges with 5 Lu, and corners with 4 Lu.", "The crystal lies 25 meV per atom above another structure of this formula, a measured one (COD 7712111) in space group P2/c. That structure has a formation energy of −3.282 eV per atom and 11.9 Å³ per atom, and is listed with 36 atoms in its primitive cell. On its own mesh of k-points, that structure's gap is 3.5 eV in r²SCAN.", "No moments survive from a start with parallel spins.", "The band gap is indirect, from the zone-boundary point k = (0, 0.5, 0) to the zone-boundary point k = (0, 0.5, 0.5). The least direct gap lies at a point near k = (0, 0.42, 0.21). Here k is in the reciprocal axes of the conventional cell.", "Its band edges weren't searched for again with spin–orbit coupling, so its gap with that may be too wide."]}, "run_times": {"relaxation_and_ground_state": ["The learned potential PET-MAD, first guess at the structure, which DFT may not use (36 atoms): 26 s on 4 vCPUs (AMD EPYC).", "r²SCAN single point, 2 runs (36 atoms): 39 s (16 k-points) and 96 s (24 k-points, spin-polarised) on 4 vCPUs (AMD EPYC).", "r²SCAN single point (36 atoms, 90 k-points): 34 s on 16 vCPUs (AMD EPYC).", "r²SCAN relaxation (36 atoms, 24 k-points, 6 steps): 27 s on 16 vCPUs (AMD EPYC).", "r²SCAN single point with band energies, 3 runs (36 atoms, 24 k-points): from 18 s (bands at 8 k-points) to 32 s (bands at 37 k-points) on 16 vCPUs (AMD EPYC), summing to 69 s.", "r²SCAN+SOC single point with band energies (36 atoms, 16 k-points, bands at 12 k-points): 77 s on 16 vCPUs (AMD EPYC).", "Together these used 66 vCPU-minutes."]}}